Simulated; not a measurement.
{"formula": "Co3Sn7", "space_group": "Im-3m", "property": "plasma frequency and Fermi velocity", "method": {"name": "r²SCAN", "program": "The DFT code and BoltzTraP2 26.3.1", "known_error": "In our tests on 28 metals, its plasma frequencies missed the measured ones by 13% in the median and were mostly too high, most of all in the magnets Fe and FeSn, at 1.7 and 2.6 times the measured."}, "notes": ["BoltzTraP2 interpolated the bands from 161 irreducible k-points. The sums over the Fermi surface are at 300 K, without spin–orbit coupling. The plasma frequency is Drude's, unscreened. All electrons are taken to have one mean free path λ, which isn't calculated. Correlations that make electrons heavier are left out.", "The remaining notes are on the crystal's structure and ground state.", "r²SCAN puts the magnetic metals Cr, Fe and Co too low in energy beside many of their compounds, so one that has been made can seem unstable, most of all where that element is among its competing phases. r²SCAN puts grey tin, the reference for Sn, about 0.1 eV per atom too far below white tin, the metal (against the real difference in Mehl et al., arXiv:2010.07168). So a metal's formation energy can be about 0.1 eV too high for each Sn atom, as our fit to measured intermetallics also finds, with a wide scatter. That changes its energy above the hull only where elemental Sn is a competing phase."], "values": {"plasma_frequency_eV": 1.56, "rms_fermi_velocity_1e5_m_per_s": 2.64, "resistivity_times_mean_free_path_1e-16_ohm_m2": 60.0}, "structure": {"cell": {"a": 9.167}, "sites": [["Co", "12e", 0.3466, 0, 0], ["Sn", "12d", 0.25, 0, 0.5], ["Sn", "16f", 0.1627, 0.1627, 0.1627]], "relaxed_in": "r²SCAN", "starting_structure": "a calculated one from the Alexandria database"}, "ground_state": {"method": "r²SCAN", "program": "dft", "energy_above_hull_meV_per_atom": 123, "magnetic_order": "none"}, "notes_on_the_results": {"notes": ["On their own k-mesh, these sums have 0.26 states per eV and atom at the Fermi level."]}, "run_times": {"this_property": ["r²SCAN single point with band energies (20 atoms, 5×5×5 k-mesh, bands at 16 k-points): 24 s on 4 vCPUs (AMD EPYC).", "r²SCAN single point with band energies, 6 runs (20 atoms, 5×5×5 k-mesh): from 12 s (bands at 34 k-points) to 69 s (bands at 320 k-points) on 16 vCPUs (AMD EPYC), summing to 3.8 min.", "BoltzTraP2, band interpolation and Boltzmann transport, 4 runs (20 atoms, 10 bands): from 3 s (16 irreducible k-points) to 4 s (161 irreducible k-points) on 4 vCPUs (Intel Xeon), summing to 14 s.", "Together these used 64 vCPU-minutes."]}}